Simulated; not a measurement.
{"formula": "CuZnCr4Te8", "space_group": "F-43m", "property": "orbital make-up of the electronic states", "method": {"name": "r²SCAN+rVV10, with Löwdin's projections of the states", "program": "our DFT code", "known_error": "In our tests on 61 crystals, our DFT code and VASP agreed within 0.05 eV on a centre and 1 point on a share nine times in ten, but another choice of orbitals often changes a share by 10 to 60% of itself, and typically moves a centre by 0.1 eV, or by 0.3 for an early metal's d and 0.7 for a metal's p."}, "notes": ["Our DFT code projects the states on free atoms' orbitals, made orthogonal by Löwdin's method, and our own script averages over energy, so counts and shares are approximate.", "A shell's centre is the mean energy of the middle 80% of its filled states, over all its element's atoms, and its marks are the means around their 10% and 90% points. Its count includes its share of the bonds, so a formally empty shell has one too.", "In our tests against measurement (in arXiv:1505.05245 and arXiv:2007.11150), r²SCAN put the d states of Zn and Cd 1.6 to 3.2 eV too high.", "Energies are from the Fermi level, and states are counted down to −12 eV, or −17 for Zn 3d, Cr 3d, Te 5s and Te 5p. A shell may have gaps between its marks, so its centre is a mean and needn't be a level. Weight in a distant band can pull a mark far out, and the centre too.", "Densities of states are of both spins, and are converged to about 5%, except beside narrow peaks and in dips. Those at the Fermi level are averaged over about 0.1 eV, so beside a steep edge they take in its tail.", "The rest of the states lies in shells that aren't named, such as most elements' outer s, or in no orbital, as between the atoms. Most metals' empty p shells aren't projected on, so their neighbours' counts and shares take in part of that weight.", "These states are calculated without spin–orbit coupling, which would split Te 5p.", "The remaining notes are on the crystal's structure and ground state.", "r²SCAN+rVV10 can give a metal moments that are too large, or that the real one lacks, and can choose the wrong order."], "structure": {"cell": {"a": 11.242}, "sites": [["Cu", "4a", 0, 0, 0], ["Zn", "4c", 0.25, 0.25, 0.25], ["Cr", "16e", 0.6267, 0.6267, 0.6267], ["Te", "16e", 0.384, 0.384, 0.384], ["Te", "16e", 0.8686, 0.8686, 0.8686]], "relaxed_in": "r²SCAN+rVV10", "starting_structure": "a guess, made by putting other elements into another crystal's structure, and relaxing or resizing it with learned potentials"}, "values": {"filled_shells": {"Cu 3d": {"electrons_per_atom": 9.8, "centre_eV": -2.42, "lower_mark_eV": -3.5, "upper_mark_eV": -1.2}, "Zn 3d": {"electrons_per_atom": 10.0, "centre_eV": -7.47, "lower_mark_eV": -7.6, "upper_mark_eV": -7.4}, "Cr 3d": {"electrons_per_atom": 4.9, "centre_eV": -2.16, "lower_mark_eV": -4.1, "upper_mark_eV": -1.2}, "Te 5s": {"electrons_per_atom": 1.8, "centre_eV": -11.27, "lower_mark_eV": -12.1, "upper_mark_eV": -8.8}, "Te 5p": {"electrons_per_atom": 4.5, "centre_eV": -2.84, "lower_mark_eV": -4.9, "upper_mark_eV": -0.9}}, "states_at_the_fermi_level_per_eV_per_atom": 0.24, "mean_states_per_eV_per_atom_in_ranges_from_the_fermi_level": {"−1.5 to 0 eV": 0.65, "−0.3 to 0 eV": 0.35, "0 to 0.3 eV": 0.18, "0 to 1.5 eV": 0.25}, "shares_at_the_fermi_level_percent": {"Te 5p": 76, "Cr 3d": 13, "Cu 3d": 6, "Te 5s": 1, "the rest": 5}, "states_at_the_fermi_level_per_eV_per_atom_of_its_element": {"Cu 3d": 0.19, "Zn 3d": 0.009, "Cr 3d": 0.11, "Te 5s": 0.003, "Te 5p": 0.32}}, "ground_state": {"method": "r²SCAN+rVV10", "program": "our DFT code", "energy_above_hull_meV_per_atom": 1, "magnetic_order": "ferromagnetic"}, "notes_on_the_results": {"notes": ["Within 1.5 eV of the Fermi level the density of states, per eV and atom and averaged over about 0.1 eV, is highest (1.48) at −1.40 eV. Within 1.5 eV of the Fermi level it is lowest (0.049) at +0.55 eV."]}, "run_times": {"this_property": ["Our DFT code, r²SCAN+rVV10 single point with density of states (14 atoms, 6×6×6 k-mesh, 10×10×10 k-mesh for the density of states, spin-polarised): 79 s on 16 vCPUs (AMD EPYC)."]}}